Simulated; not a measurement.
{"formula": "Zr2Mo3Ge4", "space_group": "P2_1/c", "property": "orbital make-up of the electronic states", "method": {"name": "r²SCAN, with Löwdin's projections of the states", "program": "our DFT code", "known_error": "In our tests on 61 crystals, our DFT code and VASP agreed within 0.05 eV on a centre and 1 point on a share nine times in ten, but another choice of orbitals often changes a share by 10 to 60% of itself, and typically moves a centre by 0.1 eV, or by 0.3 for an early metal's d and 0.7 for a metal's p."}, "notes": ["Our DFT code projects the states on free atoms' orbitals, made orthogonal by Löwdin's method, and our own script averages over energy, so counts and shares are approximate.", "A shell's centre is the mean energy of the middle 80% of its filled states, over all its element's atoms, and its marks are the means around their 10% and 90% points. Its count includes its share of the bonds, so a formally empty shell has one too.", "Energies are from the Fermi level, and states are counted down to −17 eV. A shell may have gaps between its marks, so its centre is a mean and needn't be a level. Weight in a distant band can pull a mark far out, and the centre too.", "Densities of states are of both spins, and are converged to about 5%, except beside narrow peaks and in dips. Those at the Fermi level are averaged over about 0.1 eV, so beside a steep edge they take in its tail.", "The rest of the states lies in shells that aren't named, such as most elements' outer s, or in no orbital, as between the atoms. Most metals' empty p shells aren't projected on, so their neighbours' counts and shares take in part of that weight."], "structure": {"cell": {"a": 6.841, "b": 6.874, "c": 6.756, "beta": 109.79}, "sites": [["Zr", "4e", 0.308, 0.1691, 0.4437], ["Mo", "2a", 0, 0, 0], ["Mo", "4e", 0.2565, 0.6569, 0.2507], ["Ge", "4e", 0.0022, 0.6375, 0.8654], ["Ge", "4e", 0.4124, 0.5447, 0.6471]], "relaxed_in": "r²SCAN", "starting_structure": "a calculated one from the Alexandria database"}, "values": {"filled_shells": {"Zr 4d": {"electrons_per_atom": 3.1, "centre_eV": -2.86, "lower_mark_eV": -7.1, "upper_mark_eV": -0.8}, "Mo 4d": {"electrons_per_atom": 5.5, "centre_eV": -2.78, "lower_mark_eV": -6.2, "upper_mark_eV": -0.5}, "Ge 4s": {"electrons_per_atom": 1.2, "centre_eV": -9.94, "lower_mark_eV": -11.4, "upper_mark_eV": -7.0}, "Ge 4p": {"electrons_per_atom": 2.8, "centre_eV": -4.07, "lower_mark_eV": -6.7, "upper_mark_eV": -2.2}}, "states_at_the_fermi_level_per_eV_per_atom": 0.63, "mean_states_per_eV_per_atom_in_ranges_from_the_fermi_level": {"−1.5 to 0 eV": 0.42, "−0.3 to 0 eV": 0.54, "0 to 0.3 eV": 0.7, "0 to 1.5 eV": 0.78}, "shares_at_the_fermi_level_percent": {"Mo 4d": 65, "Zr 4d": 22, "Ge 4p": 8, "Ge 4s": 1, "the rest": 4}, "states_at_the_fermi_level_per_eV_per_atom_of_its_element": {"Zr 4d": 0.63, "Mo 4d": 1.24, "Ge 4s": 0.009, "Ge 4p": 0.12}}, "ground_state": {"method": "r²SCAN", "program": "our DFT code", "energy_above_hull_meV_per_atom": 0, "magnetic_order": "none"}, "notes_on_the_results": {"notes": ["Within 1.5 eV of the Fermi level the density of states, per eV and atom and averaged over about 0.1 eV, is highest (1.01) at +1.10 eV. Within 1.5 eV of the Fermi level it is lowest (0.14) at −1.00 eV."]}, "run_times": {"this_property": ["Our DFT code, r²SCAN single point with density of states (18 atoms, 180 k-points, 1,100-point k-mesh for the density of states): 85 s on 16 vCPUs (AMD EPYC)."]}}